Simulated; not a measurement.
{"title": "Diffusion of Sc through Ti₃SiC₂, by Si vacancies", "series": ["Guests in Ti₃SiC₂, on the Si site", "Sc in conducting carbides, on a non-metal's site"], "method": "Plane-wave PAW DFT in our DFT code, in a neutral periodic cell of the ideal crystal, of fixed size, at 0 K, with no zero-point energy or spin–orbit coupling. The learned potential PET-OMat-S 1.0 proposed starting structures, and gives none of the values. r²SCAN relaxed them with quicker settings: a 2×2×2 k-mesh, a smearing of 0.2 eV, coarser grids, larger cores for a host's late metals, and plane waves that fade out around 390 eV. r²SCAN's energies are single points at those structures, on a 6×6×4 mesh (interpolated from a coarser one) with that cutoff at 390 eV and a search for lower electronic and magnetic states, and are extrapolated from a smearing of 0.1 eV to none. PBEsol, RPBE and optB86b-vdW gave single points on the coarse mesh, with spin only where r²SCAN has moments and with those structures stretched to each one's own lattice, and take r²SCAN's correction for the mesh.", "search": "The potential found 6 forms and tried 41 paths between them. r²SCAN then made 7 relaxations, screened the saddles that could matter by single points, and made 4 climbing-image elastic bands, from bent starts. No saddle's vibrations were calculated. The search allows one vacancy, within 6.1 Å of the guest, and at most one host atom on a wrong site, so it leaves out clusters of vacancies. This is diffusion through the perfect lattice, while in a real film grain boundaries are often much faster.", "definitions": "The migration barrier is the highest saddle of the lowest path found on which the guest can travel without end, over the defect's lowest form. The pair has to travel as a whole, so the vacancy must also get round the guest, or leave it and come back. A binding energy is positive where the two attract. The activation energies are the highest saddle over the lone guest on its site, with and without the cost of making the vacancy, and hold at low temperature while few guests are paired. But where a vacancy costs less than the binding energy, most guests on these sites are paired in equilibrium, so the one with equilibrium vacancies counts from the pair, and equals the migration barrier. Clusters aren't allowed for. A guest that prefers another sort of site has to pay that difference too. A removed host atom joins its own pure element (hexagonal close-packed Ti; diamond-cubic Si; diamond), so energies for different sites aren't for one equilibrium. A relaxation volume is by how much the defect would swell the crystal at a fixed shape (which the bulk modulus also assumes), and directions are on the conventional cell's three axes.", "known_errors": "Against measurements, the main method's activation energies with equilibrium vacancies, taken at a pure element's chemical potential or midway between the two and not at these records' narrower limits, were 51% off on average (2.25 eV, and at worst 101% too high, for Mo in MoSi₂) for 10 cases in TiC, ZrC, NbC, NiAl, MoSi₂, TiSi₂, CoSi₂ and TiN, and 9 were too high. That misses our mark for the values. The other functionals erred alike. The cell's size and the search's limits explain a part. The rest, which wasn't tested, is probably that real samples are off stoichiometry, and diffuse by clusters of defects or along boundaries. So diffusion in a real film may be many decades faster. The barrier wasn't checked apart from the other terms. In tests, a final mesh 1.6 times as dense moved 9 barriers by 0.01 eV on average (0.4% of their size, and 0.03 eV at most), and 21 vacancies' formation energies by 0.03 eV on average (1.4% of their size, and 0.13 eV at most). Cells of twice the size moved 14 barriers by 0.09 eV on average (3.0% of their size, and 0.39 eV at most), and 12 vacancies' formation energies by 0.07 eV on average (2.3% of their size, and 0.29 eV at most). VASP in our DFT code's place moved 7 barriers by 0.01 eV on average (0.3% of their size, and 0.02 eV at most), and 4 vacancies' formation energies by 0.01 eV on average (0.3% of their size, and 0.02 eV at most). The search can miss a lower path or form. Of 53 routes that a test searched again, twice as hard and with other potentials, 4 ended with a saddle or a resting form over 0.1 eV lower, and 2 with one that much higher, by up to 23% of the barrier. Binding energies are less sure in proportion. The denser mesh moved 7 of them by 0.03 eV on average (9% of their size, and 0.06 eV at most), and the larger cells moved 10 by 0.04 eV (10%, and 0.14 eV at most).", "host": {"name": "Ti₃SiC₂", "structure": "layered MAX phase", "space_group": "P6_3/mmc (194)", "r²SCAN lattice constants, Å": [3.067, 3.067, 17.681], "r²SCAN bulk modulus, GPa": 193, "supercell": "192 sites, at least 12.27 Å from their images", "formation energy, eV per atom": {"r²SCAN": -0.97, "PBEsol": -0.93, "RPBE": -0.86, "optB86b-vdW": -0.93}, "r²SCAN mean Bader charges, e": {"Ti": 1.62, "Si": -1.04, "C": -1.92}}, "values": {"migration barrier, eV": {"r²SCAN": 1.02, "PBEsol": 0.96, "RPBE": 0.89, "optB86b-vdW": 0.9}, "vacancy's formation energy, eV": {"against pure Si": {"r²SCAN": 2.04, "PBEsol": 2.48, "RPBE": 1.96, "optB86b-vdW": 2.3}}, "activation energy with equilibrium vacancies, eV": {"against pure Si": {"r²SCAN": 3.14, "PBEsol": 3.51, "RPBE": 2.91, "optB86b-vdW": 3.29}}, "binding energy of the lowest pair, eV": {"r²SCAN": -0.08, "PBEsol": -0.07, "RPBE": -0.06, "optB86b-vdW": -0.09}, "activation energy at a fixed concentration of vacancies, eV": {"r²SCAN": 1.1, "PBEsol": 1.03, "RPBE": 0.95, "optB86b-vdW": 0.99}, "r²SCAN binding energy of a pair 5.31 Å apart, eV": -0.08, "the path's highest hop that moves the guest": {"in which": "the guest moves 2.99 Å", "its top over the lowest pair, eV": {"r²SCAN": 1.02, "PBEsol": 0.87, "RPBE": 0.89, "optB86b-vdW": 0.85}}, "directions": "That barrier is for travel within the (0 0 1) plane or any equivalent. No way in all three dimensions was established. A vacancy that goes further than 6.1 Å from the guest wasn't tried, and might open more directions at that barrier.", "agreement": "r²SCAN, PBEsol, RPBE and optB86b-vdW put the migration barrier from 0.89 to 1.02 eV, a spread of 13% of r²SCAN's value."}, "rates": {"about": "Each is log₁₀ of a rate in s⁻¹, as ν exp(−E/kT) with that functional's energy. ν is 3.1 THz, the frequency in a sine-shaped well of the limiting hop's r²SCAN height, length and mass. That leaves out the entropy and the number of equivalent hops, which can add two or more decades, and an error of 0.1 eV is 0.75 decades at 400 °C.", "one pair's passages over the highest saddle": {"100 °C": {"r²SCAN": -1.3, "PBEsol": -0.5, "RPBE": 0.4, "optB86b-vdW": 0.3}, "400 °C": {"r²SCAN": 4.9, "PBEsol": 5.3, "RPBE": 5.8, "optB86b-vdW": 5.7}, "800 °C": {"r²SCAN": 7.7, "PBEsol": 8.0, "RPBE": 8.3, "optB86b-vdW": 8.3}}}, "the lowest form, in r²SCAN": {"form": "The guest is on a site of Si, 0.06 Å from its centre. Empty site: Si (5.4 Å from the guest).", "guest's nearest atoms' distances, Å": {"Ti": [2.76, 2.76, 2.8, 2.8, 2.81, 2.81], "Si": [2.95, 2.95, 2.95, 2.96, 2.96, 2.98]}, "guest's Bader charge, e": 0.88, "guest's Bader volume, Å³": 13.2, "guest's moment, μB": 0.3, "relaxation volume, Å³": 7.9, "atoms around the guest (x y z from it, Å)": "Ti 1.51 0.88 -2.13; Ti 1.51 0.88 2.13; Ti -0.06 -1.82 2.13; Ti -0.06 -1.82 -2.13; Ti -1.61 0.88 2.13; Ti -1.61 0.88 -2.13; Si 2.95 0.03 0.00; Si 1.49 2.55 0.00; Si -1.55 -2.52 0.00; Si 1.35 -2.64 0.00; Si -2.96 -0.06 0.00; Si -1.61 2.51 0.00"}, "the highest saddle, in r²SCAN": {"on a hop in which": "the guest moves 2.99 Å", "guest's nearest atoms' distances, Å": {"Ti": [2.52, 2.52, 2.96, 2.96, 3.0, 3.0], "Si": [2.62, 2.73], "C": [3.22, 3.22]}, "guest's Bader charge, e": 0.83, "guest's Bader volume, Å³": 15.5, "guest's moment, μB": 0.0, "relaxation volume, Å³": 8.0, "atoms around the guest (x y z from it, Å)": "Ti -1.05 -0.66 -2.20; Ti -1.05 -0.66 2.20; Si 2.29 1.27 0.00; Si -2.34 -1.41 0.00; Ti 0.59 2.04 -2.06; Ti 0.59 2.04 2.06; Ti 2.11 -0.59 -2.05; Ti 2.11 -0.59 2.05; C 0.56 0.27 3.16; C 0.56 0.27 -3.16"}, "path": {"about": "Energies here are r²SCAN's with the quicker settings, over form A, which is the lowest with the final ones. These hops can be repeated without end, and each round advances the guest by 2.66 Å along [1 2 0] on average.", "forms": {"A": {"energy, eV": 0.0, "form": "The guest is on a site of Si, 0.06 Å from its centre. Empty site: Si (5.4 Å from the guest)."}, "B": {"energy, eV": 0.2, "form": "The guest is on a site of Si, 0.06 Å from its centre. Empty site: Si (3.0 Å from the guest)."}}, "hops": [{"from": "A", "to": "B", "in which": "an atom of Si moves 3.05 Å", "top, eV": 0.88}, {"from": "B", "to": "B", "in which": "the guest moves 2.99 Å", "top, eV": 1.0}, {"from": "B", "to": "B", "in which": "an atom of Si moves 2.65 Å", "top, eV": 0.46}, {"from": "B", "to": "A", "in which": "an atom of Si moves 3.05 Å", "top, eV": 0.88}]}, "run_times": ["r²SCAN relaxation of the perfect supercell, in our DFT code (192 atoms): 189 s on 16 vCPUs (AMD EPYC).", "r²SCAN single points at the full cutoff, on the fine mesh with a search for lower electronic states, and on the coarse mesh, in our DFT code, 2 runs (191 to 192 atoms): 1,131 to 1,144 s each on 32 vCPUs (AMD EPYC, Intel Xeon).", "single points in PBEsol, RPBE, optB86b-vdW, in our DFT code, 2 runs (191 to 192 atoms): 349 to 435 s each on 8 vCPUs (AMD EPYC, Intel Xeon).", "relaxations of a reference crystal or molecule in each functional, in our DFT code, 10 runs (2 to 12 atoms): 4 to 38 s each on 8 vCPUs (AMD EPYC).", "a search for forms and paths with the learned potential PET-OMat-S 1.0, which only proposes structures (191 atoms): 601 s on 8 vCPUs (Intel Xeon).", "a stretch of the search for the lowest path, which is many r²SCAN relaxations and elastic bands, in our DFT code (191 atoms): 147 s on one H100.", "r²SCAN single points at the full cutoff, on the fine mesh with a search for lower electronic states, and on the coarse mesh, in our DFT code, 5 runs (191 to 192 atoms): 50 to 110 s each on one H100.", "single points in PBEsol, RPBE, optB86b-vdW, in our DFT code, 2 runs (191 to 192 atoms): 39 to 108 s each on one H100.", "a search for single sites' forms with the learned potential PET-OMat-S 1.0, which only proposes structures, 2 runs (191 to 192 atoms): 96 to 1,335 s each on 4 vCPUs (AMD EPYC).", "r²SCAN relaxations of one site, in our DFT code, 2 runs (191 to 192 atoms): 210 to 275 s each on 8 vCPUs (AMD EPYC, AMD EPYC 9755)."]}